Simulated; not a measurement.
{"property": "adsorption energy", "adsorbate": "SiH3", "adsorbate_name": "silyl radical", "adsorbate_formula": "H3Si", "surface": "bare Ir(111)", "series": ["Adsorption of SiHx on bare Ir(111), changing the number of H", "Adsorption of SiH3 on the close-packed faces of bare metals, changing the metal"], "definition": "The energy of the slab with one adsorbate, less those of the relaxed clean slab and the free adsorbate, so that a negative one means binding. It has no zero-point, thermal or spin–orbit term.", "method": "Plane-wave PAW DFT, with a dipole correction and Gaussian smearing of 0.2 eV, extrapolated to none. r²SCAN+rVV10 relaxed the slabs at a cutoff of 570 eV with a shifted 2×2 mesh, and their energies are single points with a shifted 3×3 mesh. rev-vdW-DF2, vdW-DF2 and RPBE each relaxed the lowest structure and its references again, with no search of its own (so a looser form may be lower in it) and with the slab scaled to its own lattice, at 510 eV (570 for vdW-DF2). The free adsorbate is in a box, at Γ with 0.01 eV of smearing. The DFT code's cutoffs are the middle of a smooth edge, and its single points have its search for lower electronic states. The slab's runs have no spin, and that with the adsorbate was tested for a magnetic state.", "slab": "The slab was cut from the bulk crystal, with 4 atomic layers. The lowest 2 are held at the bulk's places. Its cell has 64 Ir, and one adsorbate on one side, which is 0.98 per nm².", "search": "The learned potential PET-MAD with D3 and another learned potential proposed poses from 208 starts and 48 further moves. DFT took a few steps in 9 trials, and went on to relax 6. The search was for the whole molecule, and didn't look for its reactions, whose products may lie much lower. Whichever whole structure was lowest was relaxed further, with a tolerance of 0.005 eV/Å, and 2 that then reacted were dropped, with any similar ones. Starts were put in contact, so a barrier may lie between the gas and a structure here.", "known_errors": "Against 21 measured energies of atoms, CH₃, CO and NO on late transition metals, most at a higher coverage than ours, r²SCAN+rVV10 failed our check. It missed them by 0.55 eV on average (23% of their mean), always binding too strongly, and changes between like cases by 0.14 eV (38%). The other methods' errors in the energies were 20% in rev-vdW-DF2, 8% in vdW-DF2 and 8% in RPBE. For CO and NO alone r²SCAN+rVV10's error was 51%, and it put CO on another site on 4 of 5 metals where it is measured on top. None of those adsorbates had Si. Against the RPA on its own structures, on Cu, Ru, Mo and TiN, r²SCAN+rVV10 bound molecules more strongly by 0.42 eV on average (44%, in 38 cases), and atoms and radicals by 0.45 eV (12%, in 17). rev-vdW-DF2 did so by 21% and 13%. In 70 random cases, two searches that were at least as thorough as this one differed by over 0.05 eV in five (by up to 1.2 eV, or about 50%), and in a sixth only one of them found a minimum with the molecule whole. So a lower structure is missed in a few per cent or more. In 25 cases, 1.3 to 2 times the area moved the energy by 0.02 eV on average (1%), and 0.19 at most. On ten metallic faces two more held layers moved CO's and O's energies by 0.06 eV on average (2%), and by 0.13 at most. ", "outcome": "Each start reacted when DFT relaxed it, or ended in or near a structure that reacted when it was relaxed further, so there is no value for the whole adsorbate. The rest is for the lowest product of those starts or of the same at other sites, which needn't be the lowest that there is.", "energy_of_that_product_eV": {"r²SCAN+rVV10": -4.89, "rev-vdW-DF2": -4.49, "vdW-DF2": -3.39, "RPBE": -3.86}, "agreement": "The 4 functionals agree on the sign. They span 1.50 eV, or 31% of r²SCAN+rVV10's value.", "in_r²SCAN+rVV10": {"geometry": {"about": "A bond here is a distance within 0.4 Å of the sum of two covalent radii, or 0.3 Å with H.", "binding": "It is split into SiH (bonded to the surface's Ir) and 2 × H (bonded to the surface's Ir). Within the adsorbate 2 Si–H bonds opened.", "bonds_to_the_surface": {"adsorbate Si (which had bonds to 3 H) to surface Ir": {"ang": [2.28, 2.33, 2.33], "bond_index_ICOBI": [0.67, 0.52, 0.52]}, "adsorbate H (which had bonds to 1 Si) to surface Ir": {"ang": [1.6, 1.6], "bond_index_ICOBI": [0.51, 0.51]}}, "height_of_its_lowest_Si_over_the_outermost_Ir_ang": 1.73, "its_most_changed_bonds_free_and_adsorbed_ang": {"Si–H": [[1.482, 1.478]]}, "largest_move_in_the_slab_but_for_H_ang": {"Ir": 0.22}, "shortest_distance_to_its_periodic_images_ang": 7.15}, "rVV10's_term_within_the_whole_eV": -0.29, "bader_charges_e": {"net_on_the_adsorbate's_atoms": 1.38, "at_its_closest_bonds_before_and_after": {"adsorbate Si (which had bonds to 3 H)": [2.07, 2.17], "adsorbate H (which had bonds to 1 Si)": [-0.69, -0.07], "surface Ir": [-0.07, -0.57]}}, "dipole_of_the_free_adsorbate_debye": 0.02, "work_function_clean_and_covered_eV": [5.63, 5.09], "d_band_centre_of_the_clean_site_from_the_fermi_level_eV": {"Ir": -2.32}, "moments_muB": {"free_adsorbate": 1.0, "clean_slab": 0.0, "slab_with_the_adsorbate": 0.0, "of_which_on_the_adsorbate_by_hirshfeld": 0.0}, "structure": {"about": "In Å, from the slab's nearest atom, with z along the outward normal.", "cell_ang": [[10.844, 0.0, 0.0], [-5.422, 9.391, 0.0], [0.0, 0.0, 24.0]], "adsorbate": ["Si -0.11 -1.72 1.56", "H 1.88 -2.70 1.52", "H -0.08 -1.71 3.04", "H 0.04 0.49 1.52"], "nearest_atoms_of_the_slab": ["Ir 0.00 0.00 0.00", "Ir 1.44 -2.49 0.00", "Ir -1.44 -2.49 -0.13", "Ir 1.37 2.28 -0.20", "Ir 4.10 -2.44 -0.19", "Ir -1.37 2.28 -0.20", "Ir 2.73 -4.82 -0.20", "Ir 2.75 -0.07 -0.19", "Ir -0.01 -4.82 -0.19", "Ir -2.75 -0.08 -0.19", "Ir -0.01 -1.66 -2.33"]}}, "as_the_other_functionals_relaxed_it": {"rev-vdW-DF2": {"lattice_longer_by_percent": 0.6, "bond_from_its_Si_to_Ir_ang": 2.3}, "vdW-DF2": {"lattice_longer_by_percent": 4.0, "bond_from_its_Si_to_Ir_ang": 2.33}, "RPBE": {"lattice_longer_by_percent": 1.4, "bond_from_its_Si_to_Ir_ang": 2.31}}, "orbital_levels_from_the_vacuum_eV": {"about": "An empty level within 1.2 eV of the vacuum is left out.", "r²SCAN+rVV10": {"free_adsorbate": {"highest_filled": -5.62, "lowest_empty": -2.9}}}, "runs_below": "They are those on the slab with its adsorbate, and any that ran out of memory. The references' had like inputs, and are left out with their warnings. The first steps were stopped after six on purpose, which the DFT code can call a failure.", "run_times": ["relaxations with a learned potential, and not DFT (68 atoms): 18 s on one shared H100.", "search for poses with the learned potential PET-MAD-S 1.6.0 and D3 (68 atoms): 734 s on 16 vCPUs (AMD EPYC).", "r²SCAN+rVV10 first steps from several poses in the DFT code, 3 runs (68 atoms): 436 to 470 s each on 8 vCPUs (AMD EPYC, Intel Xeon).", "r²SCAN+rVV10 relaxation, 8 runs (68 atoms): 68 to 1,094 s each on 8 vCPUs (AMD EPYC, Intel Xeon).", "r²SCAN+rVV10 forces at displaced structures, for vibrations, in the DFT code, 2 runs (68 atoms): 1,076 to 1,361 s each on 8 vCPUs (AMD EPYC).", "r²SCAN+rVV10 single point, 3 runs (68 atoms): 713 to 798 s each on 16 vCPUs (AMD EPYC).", "r²SCAN+rVV10 single point, 2 runs (68 atoms): 346 to 654 s each on 8 vCPUs (AMD EPYC, Intel Xeon).", "rev-vdW-DF2 relaxation (68 atoms): 129 s on 8 vCPUs (AMD EPYC).", "rev-vdW-DF2 single point (68 atoms): 142 s on 8 vCPUs (Intel Xeon).", "vdW-DF2 relaxation (68 atoms): 150 s on 8 vCPUs (AMD EPYC).", "vdW-DF2 single point (68 atoms): 103 s on 8 vCPUs (AMD EPYC).", "RPBE relaxation (68 atoms): 72 s on 8 vCPUs (AMD EPYC).", "RPBE single point (68 atoms): 95 s on 8 vCPUs (Intel Xeon)."]}